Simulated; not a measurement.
{"formula": "Bi3InTa4O16", "space_group": "P1", "property": "relaxed structure and formation energy", "method": {"name": "r²SCAN", "program": "dft", "known_error": "On oxides and halides in our tests, it missed measured formation enthalpies by 0.07 eV per atom and volumes by 1% on average. Its competing phases and elements may have used any of our builds. Put on one zero, their energies agreed within 0.13 meV per atom in nine of ten, but about one magnetic run in fifty ended in another state."}, "notes": ["The values with spin–orbit coupling rest on a further run, with no atom moved. All the others leave it out. In our tests on four compounds of Pb, formation energies lay 0.12 eV per atom below measured enthalpies on average without the coupling, and 0.03 below with it.", "The hull is built from a list of measured and predicted phases of these elements, in the same method. Most of those were relaxed by a learned potential and then loosely by DFT, which in a few left the potential's cell as it was.", "In our tests the cohesive energies of 22 transition metals missed by 0.4 eV per atom on average, and a compound carries its elements' errors in proportion.", "Without spin–orbit coupling, which lowers free atoms of Tl, Pb, Bi and Po, the cohesive energy is too high.", "A label such as Bi1 counts that element's sites, in the structure's order.", "Our list of phases has no other structure of this formula, so none was compared.", "The relaxed crystal is itself among the listed phases, one from the Materials Project.", "With spin–orbit coupling a gap in r²SCAN is usually too narrow, so it needn't be nearer the real one than the gap without."], "values": {"formation_energy_eV_per_atom": -2.449, "energy_above_hull_meV_per_atom": 29, "cohesive_energy_eV_per_atom": 6.05, "band_gap_eV": 3.37, "gap_is_direct": false, "least_direct_gap_eV": 3.5, "density_g_per_cm3": 9.06, "volume_Å3_per_atom": 13.15, "magnetic_order": "none", "formation_energy_with_spin_orbit_eV_per_atom": -2.382, "band_gap_with_spin_orbit_eV": 3.11, "least_direct_gap_with_spin_orbit_eV": 3.18, "dimensions_of_bonding": 3, "is_polar": true, "nearest_neighbours_Å": {"Ta–O": 1.88, "In–O": 2.12, "Bi–O": 2.19}, "neighbours": {"Bi1": "7 O at 2.19 to 2.86 Å [2 more O at 3.37 to 3.47 Å]", "Bi2 and Bi3": "8 O at 2.22 to 2.99 Å", "In": "6 O at 2.12 to 2.46 Å [InO₆ octahedron, uneven bonds, angles 67 to 108°]", "Ta1, Ta2, Ta3 and Ta4": "6 O at 1.88 to 2.19 Å [TaO₆ octahedron, uneven bonds, angles 76 to 104°]", "O1, O2, O8 and O9": "2 Ta at 1.88 to 2.10 Å (137 to 158° apart) and 1 Bi at 2.53 to 2.62 Å", "O3 and O15": "1 Ta at 1.92 to 1.98 Å and 2 Bi at 2.20 to 2.30 Å", "O4": "1 Ta at 2.15 Å and 3 Bi (1 at 2.19, 1 at 2.24 and 1 at 2.76 Å)", "O5 and O11": "1 Ta at 2.02 to 2.09 Å, 1 In at 2.15 to 2.17 Å and 2 Bi (1 at 2.22 to 2.31 and 1 at 2.73 to 2.86 Å)", "O6": "1 Ta at 1.93 Å, 1 In at 2.12 Å (Ta–O–In 133°) and 1 Bi at 2.54 Å", "O7": "2 Ta at 1.98 and 2.04 Å (135° apart) and 1 In at 2.46 Å", "O10 and O14": "2 Ta at 1.88 to 2.05 Å (145 to 148° apart) and 1 Bi at 2.91 to 2.99 Å", "O12": "1 Ta at 1.97 Å and 3 Bi (1 at 2.32, 1 at 2.38 and 1 at 2.60 Å)", "O13": "1 Ta at 1.99 Å, 1 In at 2.22 Å and 2 Bi at 2.44 and 2.47 Å", "O16": "2 Ta at 1.93 and 2.19 Å and 1 In at 2.28 Å"}, "shortest_distances_of_other_pairs_Å": {"In–Ta": 3.45, "Bi–Ta": 3.48, "Bi–In": 3.6, "Bi–Bi": 3.64, "Ta–Ta": 3.68}, "lowest_mixture_of_other_formulas": [{"formula": "BiTaO4", "space_group": "Pnna", "share_of_atoms": 0.75, "formation_energy_eV_per_atom": -2.427, "structure_is_from": "the Materials Project"}, {"formula": "InTaO4", "space_group": "P2/c", "share_of_atoms": 0.25, "formation_energy_eV_per_atom": -2.632, "structure_is_from": "the Materials Project"}], "energy_above_that_mixture_meV_per_atom": 29}, "structure": {"cell": {"a": 5.472, "b": 7.705, "c": 7.649, "alpha": 101.53, "beta": 92.48, "gamma": 90.76}, "sites": [["Bi", "1a", 0, 0, 0], ["Bi", "1a", 0.0399, 0.4874, 0.9434], ["Bi", "1a", 0.5339, 0.7375, 0.7045], ["In", "1a", 0.5663, 0.2466, 0.6493], ["Ta", "1a", 0.0381, 0.938, 0.5003], ["Ta", "1a", 0.0585, 0.4324, 0.4807], ["Ta", "1a", 0.503, 0.8035, 0.1697], ["Ta", "1a", 0.5316, 0.303, 0.1474], ["O", "1a", 0.1329, 0.675, 0.5012], ["O", "1a", 0.192, 0.8975, 0.2681], ["O", "1a", 0.2404, 0.2465, 0.995], ["O", "1a", 0.2803, 0.8009, 0.9305], ["O", "1a", 0.2771, 0.4327, 0.7117], ["O", "1a", 0.347, 0.0137, 0.6253], ["O", "1a", 0.3628, 0.3231, 0.3829], ["O", "1a", 0.4224, 0.558, 0.1527], ["O", "1a", 0.5867, 0.0624, 0.1553], ["O", "1a", 0.7207, 0.8275, 0.3706], ["O", "1a", 0.7168, 0.2862, 0.9218], ["O", "1a", 0.7372, 0.7479, 0.9792], ["O", "1a", 0.8029, 0.4847, 0.6606], ["O", "1a", 0.8545, 0.4011, 0.2671], ["O", "1a", 0.8653, 0.928, 0.7198], ["O", "1a", 0.9151, 0.1717, 0.5035]], "relaxed_in": "r²SCAN", "before_relaxation": {"source": "a calculated one from the Materials Project", "space_group": "P1", "cell": {"a": 5.517, "b": 7.745, "c": 7.816, "alpha": 101.62, "beta": 92.59, "gamma": 90.68}, "sites": [["Bi", "1a", 0, 0, 0], ["Bi", "1a", 0.0526, 0.4869, 0.9465], ["Bi", "1a", 0.534, 0.7297, 0.7106], ["In", "1a", 0.5799, 0.2348, 0.6741], ["Ta", "1a", 0.0458, 0.9265, 0.5013], ["Ta", "1a", 0.0622, 0.4217, 0.4874], ["Ta", "1a", 0.5124, 0.8019, 0.1725], ["Ta", "1a", 0.5362, 0.3024, 0.1591], ["O", "1a", 0.141, 0.6694, 0.5151], ["O", "1a", 0.2023, 0.8913, 0.2729], ["O", "1a", 0.2559, 0.2396, 0.9959], ["O", "1a", 0.288, 0.7971, 0.9357], ["O", "1a", 0.293, 0.428, 0.7152], ["O", "1a", 0.3592, 0.0016, 0.627], ["O", "1a", 0.3592, 0.3204, 0.38], ["O", "1a", 0.4275, 0.5541, 0.1509], ["O", "1a", 0.6013, 0.0595, 0.1645], ["O", "1a", 0.7351, 0.8168, 0.3685], ["O", "1a", 0.7378, 0.2775, 0.9377], ["O", "1a", 0.7471, 0.7436, 0.9827], ["O", "1a", 0.8126, 0.473, 0.6727], ["O", "1a", 0.853, 0.4064, 0.2815], ["O", "1a", 0.8662, 0.9306, 0.7208], ["O", "1a", 0.9327, 0.1653, 0.5055]]}}, "notes_on_the_results": {"notes": ["DFT reaches this structure both by itself and after a learned potential has taken the relaxation's first steps. No distortion of lower symmetry was looked for, except any that an order of spins or orbitals brings, so the crystal may be unstable against one.", "Through its 7 O, Bi1 shares edges with 3 Bi and 3 Ta, and corners with 1 Bi, 1 In and 3 Ta. Through its 8 O, Bi2 shares edges with 4 Bi, 1 In and 4 Ta, and corners with 1 In and 2 Ta. Through its 8 O, Bi3 shares edges with 3 Bi, 1 In and 4 Ta, and corners with 1 Bi, 1 In and 2 Ta. Through its 6 O, In shares edges with 2 Bi and 2 Ta, and corners with 3 Bi and 4 Ta. Through its 6 O, each Ta shares edges with 2 to 4 Bi and 0 to 2 In, and corners with 1 to 2 Bi, 0 to 2 In and 4 Ta (Ta–O–Ta 135 to 158°).", "The formation energy is relative to rhombohedral Bi, tetragonal In, bcc Ta and O₂ molecules.", "No moments survive from a start with parallel spins.", "The band gap is indirect, from the zone-boundary point k = (0, 0, 0.5) to the zone-boundary point k = (0, 0.5, −0.5). The least direct gap lies at the zone-boundary point k = (0, 0, 0.5). Here k is in the reciprocal axes of the conventional cell.", "Without spin–orbit coupling, a wide gap in r²SCAN of an oxide of Bi is typically within about 10% of the measured edge of absorption."]}, "run_times": {"relaxation_and_ground_state": ["The learned potential PET-MAD, first guess at the structure, which DFT may not use (24 atoms): 13 s on 4 vCPUs (Intel Xeon).", "r²SCAN single point, 3 runs (24 atoms): from 19 s (36 k-points, spin-polarised) to 28 s (128 k-points) on 16 vCPUs (AMD EPYC), summing to 66 s.", "r²SCAN single point (24 atoms, 24 k-points): 20 s on 4 vCPUs (AMD EPYC).", "r²SCAN relaxation, 2 runs (24 atoms): 17 s (24 k-points, 8 steps) and 26 s (36 k-points, 7 steps) on 16 vCPUs (AMD EPYC).", "r²SCAN single point with band energies, 3 runs (24 atoms, 36 k-points): from 13 s (bands at 30 k-points) to 39 s (bands at 128 k-points) on 16 vCPUs (AMD EPYC), summing to 77 s.", "r²SCAN+SOC single point with band energies, 2 runs (24 atoms, 24 k-points): 33 s (bands at 11 k-points) and 42 s (with a search for the band edges over many further k-points) on 16 vCPUs (AMD EPYC).", "Together these used 72 vCPU-minutes."]}}